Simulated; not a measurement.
{"formula": "BaSrSiS4", "space_group": "P2_1/m", "property": "relaxed structure and formation energy", "method": {"name": "r²SCAN+rVV10", "program": "dft", "known_error": "On compounds with a large volume per atom in our tests, it missed measured formation enthalpies by 0.06 eV per atom and volumes by 1.7% on average. Its competing phases and elements may have used one too. Put on one zero, their energies agreed within 0.13 meV per atom in nine of ten, but about one magnetic run in fifty ended in another state."}, "notes": ["A learned potential took the relaxation's first steps, and DFT finished it. No distortion of lower symmetry was looked for, except any that an order of spins or orbitals brings, so the crystal may be unstable against one.", "The hull is built from a list of measured and predicted phases of these elements, in the same method. Most of those were relaxed by a learned potential and then loosely by DFT, which in a few left the potential's cell as it was.", "A label such as S1 counts that element's sites, in the structure's order.", "Our list of phases has no other structure of this formula, so none was compared.", "The gap in r²SCAN+rVV10 is typically 20 to 30% too narrow, by our tests."], "structure": {"cell": {"a": 6.552, "b": 6.684, "c": 8.597, "beta": 108.87}, "sites": [["Ba", "2e", 0.2116, 0.25, 0.4226], ["Sr", "2e", 0.283, 0.25, 0.9544], ["Si", "2e", 0.7088, 0.25, 0.7994], ["S", "2e", 0.8799, 0.25, 0.0546], ["S", "2e", 0.908, 0.25, 0.6467], ["S", "4f", 0.5006, 0.4998, 0.2562]], "relaxed_in": "r²SCAN+rVV10", "before_relaxation": {"source": "a calculated one from the Alexandria database", "space_group": "P2_1/m", "cell": {"a": 6.707, "b": 6.776, "c": 8.634, "beta": 108.35}, "sites": [["Ba", "2e", 0.2195, 0.25, 0.4262], ["Sr", "2e", 0.2788, 0.25, 0.9521], ["Si", "2e", 0.7153, 0.25, 0.8035], ["S", "2e", 0.8865, 0.25, 0.0566], ["S", "2e", 0.9089, 0.25, 0.6472], ["S", "4f", 0.4921, 0.5025, 0.2511]]}}, "values": {"formation_energy_eV_per_atom": -1.892, "energy_above_hull_meV_per_atom": 0, "cohesive_energy_eV_per_atom": 4.93, "band_gap_eV": 3.34, "gap_is_direct": false, "least_direct_gap_eV": 3.39, "density_g_per_cm3": 3.55, "volume_Å3_per_atom": 25.44, "magnetic_order": "none", "dimensions_of_bonding": 3, "is_polar": false, "nearest_neighbours_Å": {"Si–S": 2.12, "Sr–S": 2.97, "Ba–S": 3.19}, "neighbours": {"Ba": "8 S at 3.19 to 3.44 Å", "Sr": "9 S (6 at 2.97 to 3.12 and 3 at 3.50 to 3.72 Å) and 2 Si at 3.46 and 3.56 Å", "Si": "4 S (3 at 2.12 and 1 at 2.13 Å) [SiS₄ tetrahedron, angles 104 to 114°]", "S1": "1 Si at 2.12 Å, 4 Sr (1 at 3.03, 2 at 3.50 and 1 at 3.72 Å) and 1 Ba at 3.21 Å", "S2": "1 Si at 2.13 Å, 1 Sr at 2.97 Å and 3 Ba (1 at 3.19 and 2 at 3.44 Å)", "S3": "1 Si at 2.12 Å, 2 Sr at 3.03 and 3.12 Å and 2 Ba at 3.19 and 3.26 Å"}, "shortest_distances_of_other_pairs_Å": {"Ba–Si": 3.78}, "lowest_mixture_of_other_formulas": [{"formula": "Sr2SiS4", "space_group": "P2_1/m", "share_of_atoms": 0.5, "formation_energy_eV_per_atom": -1.84, "structure_is_from": "the Materials Project"}, {"formula": "Ba2SiS4", "space_group": "P2_1/m", "share_of_atoms": 0.5, "formation_energy_eV_per_atom": -1.919, "structure_is_by_analogy": true}], "energy_above_that_mixture_meV_per_atom": -13}, "notes_on_the_results": {"notes": ["Through its 8 S, Ba shares faces with 2 Sr, edges with 4 Ba, 2 Sr and 3 Si, and corners with 2 Ba, 5 Sr and 2 Si. Through its 9 S, Sr shares faces with 2 Ba, 2 Sr and 1 Si, edges with 2 Ba, 2 Sr and 3 Si, and corners with 5 Ba and 4 Sr. Through its 4 S, Si shares a face with 1 Sr, edges with 3 Ba and 3 Sr, and corners with 2 Ba.", "The formation energy is relative to bcc Ba, fcc Sr (ferromagnetic in r²SCAN+rVV10, unlike the real metal; the moments lower that metal by about 8 meV per Sr atom), diamond Si and orthorhombic S₈.", "The relaxed crystal is itself among the listed phases, one from Alexandria.", "No moments survive from a start with parallel spins.", "The band gap is indirect, from Γ to the zone-boundary point k = (0.5, 0, 0). The least direct gap lies at the zone-boundary point k = (0.5, 0, 0). Here k is in the reciprocal axes of the conventional cell."]}, "run_times": {"relaxation_and_ground_state": ["The learned potential PET-MAD, first guess at the structure, which DFT may not use (14 atoms): 10 s on 4 vCPUs (Intel Xeon).", "r²SCAN+rVV10 single point, 2 runs (14 atoms): 13 s (24 k-points, spin-polarised) and 24 s (120 k-points) on 4 vCPUs (Intel Xeon 6975P-C).", "r²SCAN+rVV10 relaxation (14 atoms, 24 k-points, 6 steps): 11 s on 4 vCPUs (AMD EPYC 9R45).", "r²SCAN+rVV10 single point with band energies, 2 runs (14 atoms, 24 k-points): 13 s (bands at 23 k-points) and 26 s (bands at 87 k-points) on 4 vCPUs (Intel Xeon Platinum 8488C).", "Together these used 6.5 vCPU-minutes."]}}